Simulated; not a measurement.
{"formula": "Li2BiSbSe4", "space_group": "P2/m", "property": "electric field gradients and quadrupole couplings", "method": {"name": "r²SCAN", "program": "dft", "known_error": "In our tests on 74 crystals, 83 quadrupole couplings of various elements lay typically 10% from the measured ones, and within 25% four times in five, though small ones can be far off."}, "notes": ["The gradients are for atoms at rest. Vzz is the tensor's principal value of largest size. A coupling is the size of eQVzz/h, for the isotope's tabulated quadrupole moment Q (Stone, IAEA, INDC(NDS)-0833, 2021, and for Bi arXiv:2503.19488). A site's number counts its element's sites in the structure's order. The gradients are calculated with harder PAW data than usual, which can change the gradients at elements other than Bi by about a tenth.", "Spin–orbit coupling is left out, which can move the gradients at and beside Bi and Sb. In our tests it moved some heavy elements' by next to nothing, and Bi's in Bi₂Se₃ by over half.", "The remaining notes are on the crystal's structure and ground state.", "The ground state's two gaps alone don't show whether spin–orbit coupling has inverted the bands.", "Without spin–orbit coupling, the gap in r²SCAN of a compound of Pb, Bi or Po can be far wider than the real one, as it is in PbTe and Bi₂Te₃.", "With spin–orbit coupling a gap in r²SCAN is usually too narrow, unless the bands are inverted, so it needn't be nearer the real one than the gap without."], "structure": {"cell": {"a": 7.001, "b": 4.081, "c": 7.071, "beta": 109.67}, "sites": [["Li", "1a", 0, 0, 0], ["Li", "1f", 0, 0.5, 0.5], ["Bi", "1e", 0.5, 0.5, 0], ["Sb", "1g", 0.5, 0, 0.5], ["Se", "2m", 0.2383, 0, 0.7409], ["Se", "2n", 0.2413, 0.5, 0.2521]], "relaxed_in": "r²SCAN", "starting_structure": "a calculated one from the Alexandria database"}, "values": {"sites": {"Li1": {"Vzz_1e21_V_per_m2": 0.006, "asymmetry": 0.75, "isotope": "7Li", "quadrupole_coupling_size_MHz": 0.006, "highest_NQR_line_MHz": 0.0033}, "Li2": {"Vzz_1e21_V_per_m2": 0.0}, "Bi": {"Vzz_1e21_V_per_m2": 3.96, "asymmetry": 0.14, "Vzz_axis": "at 52° to its shortest bond (to Se)", "isotope": "209Bi", "quadrupole_coupling_size_MHz": 40.4, "highest_NQR_line_MHz": 6.72}, "Sb": {"Vzz_1e21_V_per_m2": 1.56, "asymmetry": 0.22, "isotope": "121Sb", "quadrupole_coupling_size_MHz": 20.5, "highest_NQR_line_MHz": 6.09}, "Se1": {"Vzz_1e21_V_per_m2": 3.16, "asymmetry": 0.74}, "Se2": {"Vzz_1e21_V_per_m2": -2.94, "asymmetry": 0.53}}}, "ground_state": {"method": "r²SCAN", "program": "dft", "energy_above_hull_meV_per_atom": 11, "magnetic_order": "none"}, "notes_on_the_results": {"notes": ["By Löwdin's projections, Bi's p orbital along the axis of Vzz holds 0.74 electrons, and the two across it 0.76 each on average. These counts move charge from anions to cations, so they compare only between sites with like neighbours, and to about 0.03 electron. In our tests an imbalance of under 0.2 electron followed the gradient poorly.", "At Li2, Vzz is under 0.005 in size, and is counted as zero."]}, "run_times": {"this_property": ["r²SCAN single point with electric field gradients (8 atoms, 224 k-points, 800 eV cutoff): 54 s on 4 vCPUs (Intel Xeon).", "r²SCAN single point (8 atoms, 224 k-points): 33 s on 4 vCPUs (Intel Xeon).", "Together these used 5.8 vCPU-minutes."]}}